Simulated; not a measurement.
{"formula": "CaAl2Ge2", "space_group": "P-3m1", "property": "surface energy and work function", "of": {"face": "(1 0 -1 0)", "termination": "half a plane of Ca, with AlGe at 1.20 Å beneath it as cut"}, "method": {"name": "r²SCAN on a slab", "program": "dft", "known_error": "In our r²SCAN tests, work functions were 0.2 eV too low on average and up to 0.7 (37 faces of 16 crystals), and five elements' mean surface energies within 21% of measurement; compounds' are untested."}, "notes": ["The surface stress is rough: in our test on one face of a metal, it went from 0.8 to 1.9 N/m with the mesh and the thickness.", "The cut leaves half of one plane on each side, and a face that ends in a whole plane can have very different values.", "The cut breaks 10.1 Ca–Ge (3.05 Å) and 6.7 Al–Ge (2.53 Å) bonds per nm², besides 10.1 Ca–Al (3.59 Å) and 3.4 Al–Al (3.02 Å) contacts, for the two new faces together.", "The slab is bare and stoichiometric. A learned potential (PET-OMat) chose its cut and starting positions, from which r²SCAN relaxed it. A reconstruction may have been missed, and no other thickness was tried."], "caution": "The crystal's structure or ground state is in some doubt; see the notes after the results.", "values": {"surface_energy_J_per_m2": 0.98, "work_function_eV": 2.77, "tensile_surface_stress_averaged_over_directions_N_per_m": 0.0, "outer_atoms_move_out_from_slab_middle_A": {"Ca": -0.25}}, "structure": {"cell": {"a": 4.17, "c": 7.148}, "sites": [["Ca", "1a", 0, 0, 0], ["Al", "2d", "1/3", "2/3", 0.3722], ["Ge", "2d", "1/3", "2/3", 0.7386]], "relaxed_in": "r²SCAN", "starting_structure": "a measured one from the Crystallography Open Database", "slab": {"atoms": 40, "thickness_A": 14.4, "surface_cell": {"a": 7.15, "b": 8.34, "gamma": 90.0}}}, "ground_state": {"method": "r²SCAN", "program": "dft", "energy_above_hull_meV_per_atom": 0, "magnetic_order": "none"}, "notes_on_the_results": {"notes": ["The slab has a gap of 0.13 eV, at whose middle the Fermi level is taken.", "Another cut of this face gives 1.13 J/m², as the mean of its two sides.", "The remaining notes are on the crystal's structure and ground state.", "The ground state's bands, in r²SCAN, touch or overlap only slightly, and that functional can close a real gap."]}, "run_times": {"this_property": ["The learned potential PET-OMat, first guess at the structure, which DFT may not use (5 atoms): 13 s on 4 vCPUs (AMD EPYC).", "The learned potential PET-OMat, screening and relaxations of candidate slabs, 3 runs (at most 112 atoms): from 28 s (1 face) to 2.5 min (12 faces) on 16 vCPUs (AMD EPYC), summing to 3.6 min.", "r²SCAN relaxation in a fixed cell, 5 runs (cell with vacuum): from 7 s (10 atoms, 81 k-points, 4 steps) to 43 s (40 atoms, 30 k-points, 5 steps) on 16 vCPUs (AMD EPYC), summing to 2.2 min.", "r²SCAN single point, 5 runs: from 13 s (10 atoms, 169 k-points, cell with vacuum) to 2.8 min (25 atoms, 91 k-points, cell with vacuum) on 4 vCPUs, summing to 4.9 min.", "r²SCAN single point, 5 runs: from 21 s (10 atoms, 1,040 k-points) to 46 s (20 atoms, 104 k-points, cell with vacuum) on 16 vCPUs (AMD EPYC), summing to 2.8 min.", "r²SCAN single point with band energies (10 atoms, 169 k-points, bands at 16 k-points, cell with vacuum): 21 s on 4 vCPUs (AMD EPYC).", "r²SCAN single point with band energies, 2 runs (cell with vacuum): 29 s (20 atoms, 104 k-points, bands at 26 k-points) and 81 s (40 atoms, 56 k-points, bands at 16 k-points) on 16 vCPUs (AMD EPYC).", "Together these used 3.1 vCPU-hours.", "These runs were for 5 cuts of its faces together."]}}